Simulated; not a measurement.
{"formula": "YSnSi", "space_group": "Cmcm", "property": "relaxed structure and formation energy", "method": {"name": "r²SCAN", "program": "dft", "known_error": "On alloys and other crystals with few anions or none in our tests, it missed measured formation enthalpies by 0.05 eV per atom and volumes by 1.5% on average. Its competing phases and elements may have used any of our builds. Put on one zero, their energies agreed within 0.13 meV per atom in nine of ten, but about one magnetic run in fifty ended in another state."}, "notes": ["A learned potential took the relaxation's first steps, and DFT finished it. No distortion of lower symmetry was looked for, except any that an order of spins or orbitals brings, so the crystal may be unstable against one.", "The values with spin–orbit coupling rest on a further run, with no atom moved. All the others leave it out.", "The hull is built from a list of measured and predicted phases of these elements, in the same method. Most of those were relaxed by a learned potential and then loosely by DFT, which in a few left the potential's cell as it was.", "In our tests the cohesive energies of 22 transition metals missed by 0.4 eV per atom on average, and a compound carries its elements' errors in proportion.", "The states at the Fermi level are averaged over about 0.1 eV.", "The formation energy is relative to hcp Y (ferromagnetic in r²SCAN, unlike the real metal; the moments lower that metal by about 40 meV per Y atom), grey Sn and diamond Si.", "Our list of phases has no other structure of this formula, so none was compared.", "r²SCAN puts grey tin, the reference for Sn, about 0.1 eV per atom too far below white tin, the metal (against the real difference in Mehl et al., arXiv:2010.07168). So a metal's formation energy can be about 0.1 eV too high for each Sn atom, as our fit to measured intermetallics also finds, with a wide scatter. That changes its energy above the hull only where elemental Sn is a competing phase."], "values": {"formation_energy_eV_per_atom": -0.602, "energy_above_hull_meV_per_atom": 41, "cohesive_energy_eV_per_atom": 4.62, "band_gap_eV": 0.0, "states_at_fermi_level_per_eV_per_atom": 0.4, "unenhanced_sommerfeld_coefficient_mJ_per_K2_per_mol_of_atoms": 0.94, "density_g_per_cm3": 5.6, "volume_Å3_per_atom": 23.29, "magnetic_order": "none", "formation_energy_with_spin_orbit_eV_per_atom": -0.603, "band_gap_with_spin_orbit_eV": 0.0, "states_at_fermi_level_with_spin_orbit_per_eV_per_atom": 0.4, "dimensions_of_bonding": 3, "is_polar": false, "nearest_neighbours_Å": {"Si–Si": 2.45, "Sn–Sn": 2.91, "Y–Si": 3.02}, "neighbours": {"Y": "6 Si (4 at 3.02 and 2 at 3.13 Å) and 4 Sn (2 at 3.24 and 2 at 3.37 Å)", "Sn": "4 Sn at 2.91 Å and 4 Y (2 at 3.24 and 2 at 3.37 Å)", "Si": "2 Si at 2.45 Å (108° apart) and 6 Y (4 at 3.02 and 2 at 3.13 Å)"}, "shortest_distances_of_other_pairs_Å": {"Y–Y": 3.74, "Sn–Si": 3.86}, "lowest_mixture_of_other_formulas": [{"formula": "Y3Si5", "space_group": "P-62c", "share_of_atoms": 0.533, "formation_energy_eV_per_atom": -0.725, "structure_is_from": "our own calculations"}, {"formula": "Y2Sn5", "space_group": "Pmmn", "share_of_atoms": 0.467, "formation_energy_eV_per_atom": -0.549, "structure_is_by_analogy": true}], "energy_above_that_mixture_meV_per_atom": 41}, "structure": {"cell": {"a": 4.233, "b": 16.718, "c": 3.949}, "sites": [["Y", "4c", 0, 0.095, 0.25], ["Sn", "4c", 0, 0.7415, 0.25], ["Si", "4c", 0, 0.4568, 0.25]], "relaxed_in": "r²SCAN", "before_relaxation": {"source": "a calculated one from the Alexandria database", "space_group": "Cmcm", "cell": {"a": 4.287, "b": 16.403, "c": 3.962}, "sites": [["Y", "4c", 0, 0.0937, 0.25], ["Sn", "4c", 0, 0.742, 0.25], ["Si", "4c", 0, 0.4541, 0.25]]}}, "notes_on_the_results": {"notes": ["The relaxed crystal is itself among the listed phases, one built by analogy with a form of YSnGe.", "No lower state came from starting with parallel spins."]}, "run_times": {"relaxation_and_ground_state": ["The learned potential PET-MAD, first guess at the structure, which DFT may not use (6 atoms): 12 s on 4 vCPUs (AMD EPYC).", "r²SCAN single point, 5 runs (6 atoms): from 6 s (64 k-points, spin-polarised) to 12 s (630 k-points) on 4 vCPUs (AMD EPYC), summing to 43 s.", "r²SCAN relaxation (6 atoms, 270 k-points, 6 steps): 18 s on 4 vCPUs (AMD EPYC).", "r²SCAN relaxation (6 atoms, 630 k-points, 5 steps): 9 s on 16 vCPUs (AMD EPYC).", "r²SCAN single point with band energies (6 atoms, 320 k-points, bands at 274 k-points): 7 s on 16 vCPUs (AMD EPYC).", "r²SCAN single point with density of states (6 atoms, 160 k-points, 1,280-point k-mesh for the density of states): 12 s on 4 vCPUs (AMD EPYC).", "r²SCAN+SOC single point with density of states (6 atoms, 160 k-points, 1,280-point k-mesh for the density of states): 12 s on 16 vCPUs (AMD EPYC).", "Together these used 13 vCPU-minutes."]}}